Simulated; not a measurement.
{"formula": "Ag4Cu2F9", "space_group": "C2/c", "property": "orbital make-up of the electronic states", "method": {"name": "r²SCAN+U (U = 3 eV on Cu), with Löwdin's projections of the states", "program": "our DFT code", "known_error": "In our tests on eleven compounds of Cr to Ni, VASP's U, which acts on other orbitals than our DFT code's, gave the d states 1 to 9 points more of the valence edge, in one made the lowest empty state another band's, and moved the d states' centre up by up to 0.4 eV and the anion's p down by up to 0.6 in the five where those were compared, while another choice of orbitals often changes a share by 10 to 60% of itself."}, "notes": ["Our DFT code projects the states on free atoms' orbitals, made orthogonal by Löwdin's method, and our own script averages over energy, so counts and shares are approximate.", "A shell's centre is the mean energy of the middle 80% of its filled states, over all its element's atoms, and its marks are the means around their 10% and 90% points. Its count includes its share of the bonds, so a formally empty shell has one too.", "What a shell has below the lowest energy that is counted, as in the 2s bands of N, O and F, is left out, so its count can be short.", "Energies are from the Fermi level, and states are counted down to −12 eV. A shell may have gaps between its marks, so its centre is a mean and needn't be a level. Weight in a distant band can pull a mark far out, and the centre too.", "The U lowers the filled states of the shell that it acts on and raises the empty ones, so these figures depend on its size.", "Densities of states are of both spins, and are converged to about 5%, except beside narrow peaks and in dips. Those at the Fermi level are averaged over about 0.1 eV, so beside a steep edge they take in its tail.", "The rest of the states lies in shells that aren't named, such as most elements' outer s, or in no orbital, as between the atoms. Most metals' empty p shells aren't projected on, so their neighbours' counts and shares take in part of that weight.", "The remaining notes are on the crystal's structure and ground state.", "r²SCAN+U can choose the wrong magnetic order, or give one to a crystal that really has none."], "caution": "The crystal's structure or ground state is in some doubt; see the notes after the results.", "structure": {"cell": {"a": 10.099, "b": 5.537, "c": 15.161, "beta": 92.68}, "sites": [["Ag", "8f", 0.1601, -0.0031, 0.1848], ["Ag", "8f", 0.1759, 0.03, 0.9834], ["Cu", "8f", 0.0121, 0.4876, 0.8475], ["F", "4e", 0, 0.2661, 0.25], ["F", "8f", -0.0013, 0.1825, 0.5869], ["F", "8f", 0.1365, 0.3354, 0.7738], ["F", "8f", 0.1254, 0.3564, 0.0964], ["F", "8f", 0.176, 0.3618, 0.4238]], "relaxed_in": "r²SCAN+U (U = 3 eV on Cu)", "starting_structure": "a calculated one from the Alexandria database"}, "values": {"filled_shells": {"Ag 4d": {"electrons_per_atom": 9.8, "centre_eV": -1.53, "lower_mark_eV": -3.8, "upper_mark_eV": -0.4}, "Cu 3d": {"electrons_per_atom": 9.1, "centre_eV": -3.69, "lower_mark_eV": -6.1, "upper_mark_eV": -1.8}, "F 2p": {"electrons_per_atom": 5.7, "centre_eV": -3.94, "lower_mark_eV": -5.7, "upper_mark_eV": -1.4}}, "states_at_the_fermi_level_per_eV_per_atom": 0.34, "mean_states_per_eV_per_atom_in_ranges_from_the_fermi_level": {"−1.5 to 0 eV": 1.32, "−0.3 to 0 eV": 0.67, "0 to 0.3 eV": 0.22, "0 to 1.5 eV": 0.045}, "shares_at_the_fermi_level_percent": {"Ag 4d": 68, "F 2p": 27, "Cu 3d": 3, "the rest": 2}, "states_at_the_fermi_level_per_eV_per_atom_of_its_element": {"Ag 4d": 0.86, "Cu 3d": 0.066, "F 2p": 0.15}}, "ground_state": {"method": "r²SCAN+U", "program": "our DFT code", "energy_above_hull_meV_per_atom": 57, "magnetic_order": "ferromagnetic", "kind_of_order_is_decided_in_this_method": false}, "notes_on_the_results": {"notes": ["Within 1.5 eV of the Fermi level the density of states, per eV and atom and averaged over about 0.1 eV, is highest (2.24) at −1.30 eV. It stays above half of that from −1.83 to −0.93 eV, which reaches beyond those 1.5 eV. Within 1.5 eV of the Fermi level it is lowest (0.000) at +1.05 eV.", "The remaining notes are on the crystal's structure and ground state.", "The magnetic order is undecided, since the lowest states are too close to rank with confidence.", "The electrons with a U may settle in several states, and this is the lowest that a search found in this cell.", "The ground state's Fermi level lies about 0.2 eV below a gap of about 1.7 eV, with 2 holes between them for every 30 atoms.", "The crystal comes out as a metal with its U, which suits insulators: a U favours moments, and an order of charges or orbitals that would open a gap can be missed."]}, "run_times": {"this_property": ["Our DFT code, r²SCAN+U single point with density of states (30 atoms, 192 k-points, 980-point k-mesh for the density of states, spin-polarised): 5.4 min on 16 vCPUs (AMD EPYC)."]}}